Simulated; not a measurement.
{"property": "formation energy and charge levels of a defect in a 2D semiconductor or insulator", "host": "monolayer MoS₂ (2H)", "formula": "MoS2", "defect": "vanadium (V) on a site of Mo", "symbol": "V_Mo", "series": ["Atoms on a site of Mo, in monolayer MoS₂, with what is put in changing", "Monolayers with V on the site of a cation, with the host changing", "V_Mo in monolayer MoS₂, with the biaxial strain changing"], "method": "Plane-wave PAW DFT in our DFT code, on a free-standing monolayer that repeats only in its plane, with no symmetry and no vibrations. r²SCAN+rVV10 made 64 rough relaxations in a cell of 48 sites at one k-point, from different sites, remade bonds, random moves and net spins, and from the lowest neutral shapes among 120 relaxations in the learned potential PET-MAD and in another. r²SCAN+rVV10 relaxed the lowest few at each charge in the main cell of 108 sites at Γ, and HSE06, which has no dispersion here, relaxed the lowest few of those, and each charge's shape at the next. r²SCAN+rVV10 also tried HSE06's lowest. rev-vdW-DF2 relaxed only r²SCAN+rVV10's lowest, or failing that HSE06's. Each of these three functionals has its own lattice, which is held. Forces were brought under 0.025 eV/Å. The charges from −2 to +2 were tried. The screened hybrid is a single point on HSE06's structure. It is r²SCAN with a share of exact exchange that follows the sheet's calculated screening, from 6% at short range to 100% at long range. Spin–orbit coupling is only in the values that name it, which are single points with any moment along the normal. Each listed charge's lowest state in the main cell was tested by our DFT code's search for lower electronic states. A charged cell is corrected to a lone defect by our own form of the dielectric-slab correction (after Komsa and others, Phys. Rev. X 4, 031044), with r²SCAN+rVV10's static polarisabilities and the far atoms' potentials. The large cell has 243 sites.", "lab_check_and_known_error": "This kind missed its lab check for levels, sites and ionisation energies, and passed it for the type of doping. The levels were measured by tunnelling in Mo and W dichalcogenides on substrates, while these sheets are free, and are themselves uncertain by 0.1 to 0.35 eV. With spin–orbit shifts added, HSE06's one-electron levels missed 21 measured depths by 0.30 eV on average (14% of the gap, against a mark of 10%), mostly by being shallower, and ordered 87% of clearly different pairs rightly. Its charge transition levels missed 12 by 0.29 eV (15%), the screened hybrid's by 0.27 (14%), and both ordered only 55% rightly. HSE06 had the measured type of doping in 24 of 26 cases, and the site, shape or spin in 10 of 14, some of them measured on thicker crystals, and two hosts' ionisation energies missed by 3% on average. Before doubtful measurements were set aside those were 25 of 29, 10 of 15 and, for three hosts, 6%. No formation energy was checked against a measurement. In r²SCAN+rVV10, and mostly in Mo and W dichalcogenides, a cell about twice as large moved formation energies and levels by 0.02 eV on average (under 1% of the mean energy or gap), though a shallow carrier's can move by 0.2. In that functional VASP repeated 49 formation energies to 0.02 eV on average (0.7% of their mean size), and 99 levels to under 0.01 eV (0.3% of the gap). In 59 cases from across this kind, a search with three times the starts found an HSE06 state that was over 0.1 eV lower (4% of a typical gap) at 10 of 195 charges, by up to 0.85 eV, though at none in a Mo or W dichalcogenide.", "definitions": "A defect counts as named while its guests stay near their sites and no other atom leaves its own by most of a bond. Other defects of the same atoms, such as swaps, weren't searched in full. Charge transition levels are thermodynamic, between the lowest shapes and spins found at each charge, and include the weakly screened energy of charging a sheet in vacuum. Of the band gaps, only the screened hybrid's and G₀W₀'s have that energy too, so a level just beyond another method's edge (a negative depth) can be inside a free sheet's gap. The screened hybrid's depths can be a few tenths of an eV too large, as its gap is mostly wider than G₀W₀'s and lacks spin–orbit coupling. A substrate or a dielectric would narrow the gap, and make donors and acceptors shallower. A carrier spreads over the cell if its mean weight on the outer half of the atoms is over 60% of that on all. A charge that is only such a carrier isn't counted, and a method that doesn't hold a charge has no value for its levels. A defect that is positive at mid-gap acts as a donor, and one that is negative as an acceptor, while a neutral one may still be a deep trap. There two charges are given where a level lies within 0.1 eV, and a neutral defect's spread carrier counts as given up. The screening length is 2π times the in-plane polarisability. One-electron levels are Kohn–Sham eigenvalues above that method's valence band, aligned by the far atoms with no charge correction. They're among the ten bands on either side of the last filled one, less those that spread over the cell. Without spin or spin–orbit coupling each holds two electrons. HSE06's solid reservoirs have r²SCAN+rVV10's cells, which are scaled to its own minimum unless they hold layers, chains or molecules. In a limit that is rich in one of the host's elements, the monolayer sets the other's, and no further compound is considered. A method in which the monolayer is unstable against its elements has no such limits. Heights count from the bent sheet, and nearest atoms are in Å from the defect's middle, with z along the normal. Moments are Hirshfeld's. A small v is a vacancy.", "notes": ["HSE06 suits metals poorly, so its formation energies that rest on metallic vanadium are less sure, though the levels don't rest on that. In HSE06, r²SCAN+rVV10 and rev-vdW-DF2 that metal has a cohesion of about 3.5, 4.9 and 5.6 eV an atom.", "At the charge +2, HSE06 didn't hold a further hole at the defect.", "At the charge -2, r²SCAN+rVV10 didn't hold a further electron at the defect."], "host_values": {"lattice_constants_Å": {"HSE06": [3.15], "r²SCAN+rVV10": [3.172], "rev-vdW-DF2": [3.17]}, "bonds_in_HSE06_Å": {"Mo–S": [2.39]}, "band_gap_eV": {"HSE06": 2.22, "screened hybrid": 2.75, "r²SCAN+rVV10": 1.77, "rev-vdW-DF2": 1.73, "r²SCAN+rVV10 with spin–orbit coupling": 1.73, "G₀W₀ from r²SCAN, on HSE06's structure": 2.49}, "valence_band_from_the_vacuum_eV": {"HSE06": -6.38, "screened hybrid": -6.66, "r²SCAN+rVV10": -6.16, "rev-vdW-DF2": -6.16, "r²SCAN+rVV10 with spin–orbit coupling": -6.12}, "static_screening_length_in_r²SCAN+rVV10_Å": 42.2, "formation_energy_eV_per_formula_unit": {"HSE06": -2.92, "r²SCAN+rVV10": -2.78, "rev-vdW-DF2": -2.68}}, "formation_energy_when_neutral_eV": {"from non-magnetic bcc V and bcc Mo": {"HSE06": 0.28, "r²SCAN+rVV10": 0.21, "rev-vdW-DF2": 0.31, "r²SCAN+rVV10 in the large cell": 0.21}, "on the two limits": "They are lower bounds, since a guest's own compounds with the host's elements may form first, which can raise them by several eV.", "Mo-rich, with V from non-magnetic bcc V": {"HSE06": 0.28, "r²SCAN+rVV10": 0.21, "rev-vdW-DF2": 0.31}, "S-rich, with V from non-magnetic bcc V": {"HSE06": -2.64, "r²SCAN+rVV10": -2.56, "rev-vdW-DF2": -2.36}}, "charge_with_the_Fermi_level_at_mid_gap": {"HSE06": "-1", "screened hybrid": "-1", "r²SCAN+rVV10": "-1", "rev-vdW-DF2": "-1"}, "charges_stable_within_the_gap": {"HSE06": [0, -1], "screened hybrid": [1, 0, -1]}, "charge_transition_levels": [{"transition": "(+1/0)", "from_the_vacuum_eV": {"HSE06": -6.48, "screened hybrid": -6.47, "r²SCAN+rVV10": -6.42, "r²SCAN+rVV10 with spin–orbit coupling": -6.38, "r²SCAN+rVV10 in the large cell": -6.43}, "above_the_valence_band_eV": {"HSE06": -0.1, "screened hybrid": 0.19, "r²SCAN+rVV10": -0.26, "r²SCAN+rVV10 with spin–orbit coupling": -0.26, "r²SCAN+rVV10 in the large cell": -0.27}, "below_the_conduction_band_eV": {"HSE06": 2.33, "screened hybrid": 2.57, "r²SCAN+rVV10": 2.03, "r²SCAN+rVV10 with spin–orbit coupling": 1.99, "r²SCAN+rVV10 in the large cell": 2.04}}, {"transition": "(0/-1)", "from_the_vacuum_eV": {"HSE06": -5.61, "screened hybrid": -5.61, "r²SCAN+rVV10": -5.55, "rev-vdW-DF2": -5.62, "r²SCAN+rVV10 with spin–orbit coupling": -5.55, "r²SCAN+rVV10 in the large cell": -5.54}, "above_the_valence_band_eV": {"HSE06": 0.77, "screened hybrid": 1.05, "r²SCAN+rVV10": 0.61, "rev-vdW-DF2": 0.54, "r²SCAN+rVV10 with spin–orbit coupling": 0.58, "r²SCAN+rVV10 in the large cell": 0.62}, "below_the_conduction_band_eV": {"HSE06": 1.46, "screened hybrid": 1.7, "r²SCAN+rVV10": 1.16, "rev-vdW-DF2": 1.19, "r²SCAN+rVV10 with spin–orbit coupling": 1.15, "r²SCAN+rVV10 in the large cell": 1.15}}], "agreement_of_the_methods": "HSE06, r²SCAN+rVV10 and rev-vdW-DF2 agree on the sign of the formation energy from the elements, and span 0.10 eV, or 32% of the largest. HSE06, screened hybrid, r²SCAN+rVV10 and rev-vdW-DF2 agree on its charge at mid-gap. From the vacuum, the 3 functionals' (+1/0) levels span 0.06 eV, or 3% of HSE06's gap. From the vacuum, the 4 functionals' (0/-1) levels span 0.07 eV, or 3% of HSE06's gap.", "states": [{"charge": 1, "method": "HSE06", "net_spin_μB": 2, "structure": "One V lies on a site of Mo, with 6 S at 2.34 (×4) and 2.37 (×2) Å and 6 Mo at 3.12 (×2), 3.18 (×2) and 3.22 (×2) Å.", "largest_moments_μB": ["V 0.87", "Mo 0.22", "Mo 0.22", "Mo 0.21", "Mo 0.20"], "Bader_charges_e": ["V +1.47"], "one_electron_levels_in_the_gap_eV": {"HSE06": ["1.84: up, empty, 50% on Mo, 29% on V, 21% on S", "2.08: up, empty, 74% on Mo, 20% on S, 5% on V", "0.44: down, empty, 60% on Mo, 29% on S, 11% on V", "0.64: down, empty, 51% on Mo, 35% on S, 14% on V"], "r²SCAN+rVV10 with spin–orbit coupling": ["0.09: empty", "0.23: empty", "1.56: empty"]}, "charge_correction_eV": 0.73, "nearest_atoms": ["V 0.00 0.00 0.00", "S -1.59 -0.92 1.50", "S -1.58 -0.92 -1.50", "S 1.53 -0.92 1.52", "S 1.53 -0.92 -1.52", "S -0.03 1.79 1.52", "S -0.03 1.79 -1.52", "Mo 1.56 2.71 0.00", "Mo 3.12 0.00 0.00", "Mo -1.60 2.75 0.00", "Mo 1.58 -2.76 0.00", "Mo -3.22 -0.03 0.00", "Mo -1.64 -2.77 0.00"], "next_states_found": [{"higher_by_eV": {"HSE06": 0.09}, "net_spin_μB": 0, "structure": "One V lies on a site of Mo, with 6 S at 2.33 (×4) and 2.36 (×2) Å and 6 Mo at 3.11 (×2), 3.18 (×2) and 3.22 (×2) Å. Its moments are opposed (a broken-symmetry state), so this isn't a true gap between multiplets."}]}, {"charge": 0, "method": "HSE06", "net_spin_μB": 1, "structure": "One V lies on a site of Mo, with 6 S at 2.32 (×2) and 2.36 (×4) Å and 6 Mo at 3.12 (×2), 3.16 (×2) and 3.21 (×2) Å.", "largest_moments_μB": ["V 0.54", "Mo 0.22", "Mo 0.22"], "Bader_charges_e": ["V +1.47"], "one_electron_levels_in_the_gap_eV": {"HSE06": ["2.08: up, empty, 60% on Mo, 22% on V, 18% on S", "0.08: down, filled, 63% on Mo, 29% on S, 8% on V", "0.69: down, empty, 52% on Mo, 34% on S, 14% on V"], "r²SCAN+rVV10 with spin–orbit coupling": ["0.24: empty", "1.63: empty"]}, "nearest_atoms": ["V 0.00 0.00 0.00", "S 1.52 -0.87 1.52", "S 1.51 -0.87 -1.52", "S -0.03 1.81 1.50", "S -0.03 1.81 -1.50", "S -1.59 -0.88 1.50", "S -1.59 -0.88 -1.51", "Mo 1.54 -2.71 0.00", "Mo 3.12 0.03 0.00", "Mo -1.61 -2.72 0.00", "Mo 1.55 2.75 0.00", "Mo -1.60 2.78 0.00", "Mo -3.21 0.00 0.00"]}, {"charge": -1, "method": "HSE06", "net_spin_μB": 0, "structure": "One V lies on a site of Mo, with 6 S at 2.33 Å and 6 Mo at 3.15 Å.", "Bader_charges_e": ["V +1.47"], "one_electron_levels_in_the_gap_eV": {"HSE06": ["0.15 (×3): filled, 60% on Mo, 30% on S, 11% on V"], "r²SCAN+rVV10 with spin–orbit coupling": ["0.03 (×2): filled", "0.15 (×2): filled", "0.20 (×2): filled"]}, "charge_correction_eV": 0.77, "nearest_atoms": ["V 0.00 0.00 0.00", "S -1.53 -0.89 -1.52", "S 0.00 1.77 1.52", "S 0.00 1.77 -1.52", "S 1.53 -0.89 -1.52", "S -1.53 -0.89 1.52", "S 1.53 -0.89 1.52", "Mo -1.58 2.72 0.00", "Mo 1.57 -2.73 0.00", "Mo 3.15 0.00 0.00", "Mo 1.58 2.72 0.00", "Mo -3.15 0.00 0.00", "Mo -1.57 -2.73 0.00"]}], "run_times": ["r²SCAN+rVV10 single point in our DFT code (48 atoms): 16 s on 4 vCPUs (AMD EPYC).", "r²SCAN+rVV10 rough relaxations of the search, up to eight in turn, in our DFT code, 16 runs (48 atoms): 36 to 1,211 s each on 4 vCPUs (AMD EPYC, Intel Xeon).", "relaxations with a learned potential, and not DFT (48 atoms): 10 s on one shared H100.", "relaxations with the learned potential PET-MAD, and not DFT (48 atoms): 121 s on 16 vCPUs (AMD EPYC).", "r²SCAN+rVV10 single point in our DFT code, 5 runs (108 atoms): 24 to 69 s each on 16 vCPUs (AMD EPYC).", "r²SCAN+rVV10 relaxation in our DFT code, 6 runs (108 atoms): 32 to 366 s each on 16 vCPUs (AMD EPYC, Intel Xeon).", "HSE06 single point in our DFT code (108 atoms): 13 s on one H200.", "HSE06 relaxation in our DFT code, 4 runs (108 atoms): 15 to 31 s each on one H200.", "HSE06 relaxation in our DFT code (108 atoms): 283 s on 16 vCPUs (AMD EPYC).", "HSE06 relaxation in our DFT code (108 atoms): 13 s on one H100.", "HSE06 search for a lower electronic state in our DFT code, 3 runs (108 atoms): 37 to 40 s each on one H100.", "r²SCAN+rVV10 search for a lower electronic state in our DFT code, 3 runs (108 atoms): 153 to 209 s each on 16 vCPUs (AMD EPYC).", "screened hybrid single point in our DFT code (108 atoms): 22 s on one H200.", "screened hybrid single point with a search for a lower electronic state in our DFT code, 2 runs (108 atoms): 74 to 78 s each on one H200.", "rev-vdW-DF2 single point in our DFT code (108 atoms): 21 s on 16 vCPUs (AMD EPYC).", "rev-vdW-DF2 relaxation with a search for a lower electronic state in our DFT code, 3 runs (108 atoms): 39 to 107 s each on 16 vCPUs (AMD EPYC).", "r²SCAN+rVV10 spin–orbit single point in our DFT code (108 atoms): 10 s on one H200.", "r²SCAN+rVV10 spin–orbit single point with a search for a lower electronic state in our DFT code (108 atoms): 32 s on one H100.", "r²SCAN+rVV10 single point in our DFT code (243 atoms): 14 s on one H200.", "r²SCAN+rVV10 relaxation in our DFT code, 3 runs (243 atoms): 15 to 24 s each on one H200.", "r²SCAN+rVV10 spin–orbit single point with a search for a lower electronic state in our DFT code, 2 runs (108 atoms): 17 to 32 s each on one H200.", "screened hybrid single point with a search for a lower electronic state in our DFT code (108 atoms): 33 s on one H100."]}